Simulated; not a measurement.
{"formula": "C18H14BrN3O2S", "space_group": "P-1", "property": "band gap", "method": {"name": "HSE06, without phonons or spin–orbit coupling, but for the values that name the coupling", "program": "dft", "known_error": ""}, "notes": ["HSE06's band edges were sought on its k-mesh, at points where the ground state's bands lie at or near their edges, and where its own levels pointed to a narrower gap. So a place that symmetry doesn't fix is usually taken from those bands, and is only rough.", "Coordinates of k are in the reciprocal axes of the conventional cell."], "structure": {"cell": {"a": 4.985, "b": 9.496, "c": 17.906, "alpha": 84.08, "beta": 82.02, "gamma": 88.69}, "sites": [["C", "2i", 0.0152, 0.3745, 0.3172], ["C", "2i", 0.0542, 0.5534, 0.6194], ["C", "2i", 0.1327, 0.6003, 0.7431], ["C", "2i", 0.178, 0.0764, 0.7022], ["C", "2i", 0.201, 0.137, 0.7711], ["C", "2i", 0.2164, 0.9587, 0.59], ["C", "2i", 0.2699, 0.4574, 0.6166], ["C", "2i", 0.2813, 0.2841, 0.9076], ["C", "2i", 0.3136, 0.8276, 0.0106], ["C", "2i", 0.3291, 0.3424, 0.9721], ["C", "2i", 0.3521, 0.5082, 0.7403], ["C", "2i", 0.3595, 0.8858, 0.0755], ["C", "2i", 0.3937, 0.1018, 0.8158], ["C", "2i", 0.422, 0.4356, 0.6765], ["C", "2i", 0.4359, 0.1679, 0.8826], ["C", "2i", 0.463, 0.7042, 0.4534], ["C", "2i", 0.4668, 0.7814, 0.5228], ["C", "2i", 0.4693, 0.7134, 0.9864], ["H", "2i", 0.0615, 0.4279, 0.4277], ["H", "2i", 0.0539, 0.2205, 0.7833], ["H", "2i", 0.1845, 0.3011, 0.3153], ["H", "2i", 0.1221, 0.3285, 0.8766], ["H", "2i", 0.1431, 0.8993, 0.4867], ["H", "2i", 0.1566, 0.8717, 0.9786], ["H", "2i", 0.2079, 0.4316, 0.9909], ["H", "2i", 0.239, 0.9755, 0.0943], ["H", "2i", 0.2698, 0.6482, 0.4582], ["H", "2i", 0.4055, 0.6358, 0.3251], ["H", "2i", 0.4349, 0.6681, 0.9355], ["H", "2i", 0.4699, 0.492, 0.787], ["H", "2i", 0.4709, 0.7821, 0.4034], ["H", "2i", 0.4628, 0.9823, 0.1991], ["O", "2i", 0.3155, 0.3899, 0.5522], ["O", "2i", 0.3705, 0.2395, 0.4324], ["N", "2i", 0.0047, 0.1245, 0.6564], ["N", "2i", 0.0283, 0.0581, 0.5925], ["N", "2i", 0.2637, 0.88, 0.5302], ["S", "2i", 0.3875, 0.9401, 0.6679], ["Br", "2i", 0.0246, 0.6945, 0.8317]], "relaxed_in": "r²SCAN+rVV10", "starting_structure": "a measured one from the Crystallography Open Database"}, "values": {"band_gap_eV": 3.14, "gap_type": "indirect, but nearly direct", "valence_top_at": "zone-boundary point k = (0.5, 0.5, 0)", "conduction_bottom_at": "zone-boundary point k = (0.5, 0.5, 0.5)", "least_direct_gap_eV": 3.16, "least_direct_gap_at": "near k = (−0.48, 0.27, 0.25)", "band_gap_with_spin_orbit_eV": 3.14}, "ground_state": {"method": "r²SCAN+rVV10", "program": "dft", "energy_above_hull_meV_per_atom": 289, "band_gap_eV": 2.48, "magnetic_order": "none"}, "notes_on_the_results": {"notes": ["At their nearest, the two edges' k-points lie 0.18 Å⁻¹ apart.", "Spin–orbit coupling doesn't change the gap in r²SCAN on this structure, and so is taken not to change HSE06's.", "The remaining notes are on the crystal's structure and ground state.", "Its volume ends 7% smaller than in the measured structure from which it began. The calculation leaves out thermal and zero-point expansion."]}, "run_times": {"this_property": ["HSE06 single point with band energies (78 atoms, 10 k-points, bands at 8 k-points): 61 s on 32 vCPUs (Intel Xeon).", "r²SCAN single point, 2 runs (78 atoms): 14 s (18 k-points) and 33 s (56 k-points) on 16 vCPUs (Intel Xeon).", "r²SCAN single point with band energies, 2 runs (78 atoms, 18 k-points): 40 s (bands at 53 k-points) and 47 s (bands at 81 k-points) on 16 vCPUs (Intel Xeon).", "r²SCAN+SOC single point with band energies (78 atoms, 18 k-points, with a search for the band edges over many further k-points): 50 s on 16 vCPUs (Intel Xeon).", "Together these used 82 vCPU-minutes.", "Of these, the runs added for a study of the band edges with spin–orbit coupling (methods run: r²SCAN, r²SCAN+SOC) used 49 vCPU-minutes.", "A calculation may also rest on runs that weren't added for it."]}}